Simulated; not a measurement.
{"property": "capture of carriers at a defect's level", "host": "wurtzite GaN", "formula": "GaN", "space_group": "P6_3mc", "defect": "Cd on a site of Ga next to P on a site of N", "symbol": "Cd_Ga–P_N", "level": "(+3/+2)", "method": "Every value is calculated by DFT, and not measured, in our plane-wave PAW DFT code. Each is under its method's name: the screened hybrid HSE06; DD-r²SCAN, which is r²SCAN with a share of 1/ε∞ = 0.184 of unscreened exact exchange; the middle-range hybrid HISS; or plain r²SCAN, whose gap is too narrow. The cell has 156 sites, on r²SCAN's lattice, with one mean-value k-point and smooth cutoffs centred on 480 eV (HSE06 and HISS) and 510 eV (DD-r²SCAN and r²SCAN). Each charge's start came from a search of many sites, shapes and spins in r²SCAN and HSE06, on an earlier build. HSE06 relaxed those starts. To find two states that a downhill path joins, one charge's structure is then given the other charge and relaxed. Each method relaxed both states at those spins, and followed each along the line through the minima, with closed shells kept unpolarised. Lower electronic states were searched for at both minima's structures, and not at the other points. The points take a looser SCF tolerance than the default, which moved a test's energy by under 0.2 meV. Where the carrier leaves its orbital on the defect, the difference of the two curves is extended as a straight line. Levels have Kumagai and Oba's correction (Phys. Rev. B 89, 195205), and count from that method's own band edges. The ions beyond the cell are added, as a second vibration that a point charge displaces, to the relaxation energies, Huang–Rhys factors, light, barriers and cross-sections. Cross-sections follow Alkauskas, Yan and Van de Walle (Phys. Rev. B 90, 075202), on each method's anharmonic curves. All take HSE06's electron–phonon coupling with the bands within 26 meV of the edge, uncorrected for the cell's charge, and a point charge's Sommerfeld factor at HSE06's harmonic mean mass. That analysis is by our own code. There is no spin–orbit coupling, dispersion term, vibrational entropy or narrowing of the gap by vibrations.", "lab_check": {"result": "This kind missed most of the marks that were set before it was compared with measurements. Only its levels passed. The figures are HSE06's, mostly for Si, Ge and GaN, and no gate oxide or silicon nitride was checked.", "levels": "Passed in HSE06 and DD-r²SCAN, and missed in the other two. 55 of 57 were found, and missed by 0.13 eV on average (10% of the gap), and by up to 0.67. DD-r²SCAN's missed by 0.13, HISS's by 0.18 and r²SCAN's by 0.28. Differences within a host missed by 0.14 eV, which is 90% of their mean size, though those over 0.2 eV had the right sign in 93% of pairs. The only three in oxides (Ga₂O₃ and ZnO) were all about 0.4 eV too shallow (34 to 71% of their depth). HSE06's gaps of GaN and AlN are 8% too narrow, and the other hybrids' 5 to 16% too wide. Oxides' gaps may be further off.", "relaxation_energies": "Missed. 20 were too large by 0.17 eV on average (53% of the measured mean), as an offset and not a factor, and the other hybrids' were larger still. In GaN about 0.07 eV of that comes from how the measured ones are defined. Changes within a host were good to 28%, and those over 0.1 eV had the right sign in 96% of pairs. Ten phonon energies were 37% too low, largely as they leave out the ions beyond the cell.", "light": "Missed. All 16 energies were too low, by 0.45 eV on average (17%; DD-r²SCAN's missed by 12% and HISS's by 11%) and by up to 1.3 in ZnO, though changes over 0.2 eV within a host all had the right sign. Ten widths in GaN were within 11% on average, but their order was unreliable.", "cross_sections": "Missed badly. 30 of 44 got a value. The 16 that release under three times their relaxation energy were off by a median factor of 10, and by up to 10⁵. The other 14 were off by a median factor of about 6,000, and by up to 10¹⁰ or more, nearly all too low, as were all 7 at attractive centres.", "barriers": "Missed. The cross-sections' own had a value for only 11, which missed by 0.02 eV on average, or as much as their size. Of the 16 classical barriers on the curves, 8 were under 0.1 eV, and the rest were 0.12 to 2.3 eV. So a high barrier or a small cross-section here doesn't show that the real capture is slow."}, "known_error": "A random sample, of 69 levels of 25 defects, was repeated in HSE06 in a cell about twice as large, at one k-point. In gaps over 2 eV the levels moved by 0.3% of the gap on average, the relaxation energies by 1.5% of their mean and the barriers by 5% of theirs. In narrower gaps those were 1.3%, 7% and 27%, the last mostly in a few cases. Cross-sections typically moved under twofold, but at worst by over 10⁵ (in Ge). By the later, fuller set of those repeats, about one in nine distances between the minima, and one in seven Huang–Rhys factors, moved by 10% or more. Searching 26 crossings in all coordinates changed their barriers by about 20% of their mean, and lowered 5 by over 0.1 eV. In a small cell, VASP's HSE06 repeated 172 sums of the two relaxation energies to 0.3% of their mean in the wider gaps, and to 0.5% in the narrower. In one more it ended in another electronic state, and was 55% higher. A barrier that rests on an extended curve is rough. Searching 61 defects again, with three times the random moves, found a lower state at 7 of their 183 stable charges (4%).", "definitions": "Q is the mass-weighted distance along the straight line from the higher charge's minimum (x = 0) to the lower's (x = 1). A charge's relaxation energy is its energy at the other's structure above its own minimum. Its phonon energy is from the cell's curvature along Q about that minimum, and its Huang–Rhys factor counts the phonons in its relaxation. A barrier on the curves is the least classical energy at which the two states meet, with the carrier at its band's edge. Tunnelling or a crossing off the line can make a real activation energy far lower, and a repulsive centre's field adds to it. Marcus's is (released − λ)²/4λ, for the mean relaxation energy λ, where the two are within twofold. A capture is inverted if it releases more than the final charge's relaxation energy. Light's energies are vertical ones, between the level and that band's edge. They're given where they lie in the gap and both charges keep the carrier on the defect, and don't show that it glows. A width is at half height, for a Gaussian. It takes one vibration along the line for all those in the cell, and so is narrower than they would give wherever soft and stiff ones both take part. A cross-section is for direct capture by many phonons alone, into one final structure, and is the coefficient over √(3kT/m), with the density-of-states mass. It leaves out capture through excited or hydrogen-like states, other vibrations, Auger capture and light, so a real one can be far larger. The carrier is taken to be in its band, though many oxides trap holes by themselves. A host's atom between the sites, with an empty site beside it, has sometimes just swung aside by about 1 Å, with its bonds whole. A small v is a vacancy.", "notes_with_values_in_HSE06_unless_they_name_another_method": ["Some of these results are doubtful; see the notes after them."], "band_gap_eV": {"HSE06": 3.21, "DD-r²SCAN": 3.69, "HISS": 4.06, "r²SCAN": 2.36}, "level_above_valence_band_eV": {"HSE06": 2.32, "DD-r²SCAN": 2.53, "HISS": 2.69, "r²SCAN": 1.73}, "distance_between_the_minima_u½Å": {"HSE06": 2.2, "DD-r²SCAN": 2.3, "HISS": 2.47, "r²SCAN": 2.05}, "longest_move_of_an_atom_Å": {"HSE06": 0.13, "DD-r²SCAN": 0.13, "HISS": 0.14, "r²SCAN": 0.12}, "part_of_each_relaxation_energy_from_ions_beyond_the_cell_eV": 0.14, "states": [{"charge": 3, "net_spin_μB": 0, "structure_in_HSE06": "One P lies between the sites, with 3 N at 1.69 to 1.74 Å, 1 Cd at 2.25 Å and 2 Ga at 2.58 Å. One Cd lies between the sites, with 3 N at 2.22 to 2.77 Å, 1 P at 2.25 Å and 3 Ga at 2.45 to 2.58 Å. A 4-fold site of Ga is empty, 1.11 Å from the P and 1.40 Å from the Cd. A 4-fold site of N is empty, 2.32 Å from the P and 1.04 Å from the Cd. The two empty sites are 1.95 Å apart. Those two atoms are 2.25 Å apart. Of the host's other atoms, these have drawn apart: Ga–N from 1.95 to 2.80 Å.", "relaxation_energy_eV": {"HSE06": 0.56, "DD-r²SCAN": 0.58, "HISS": 0.62, "r²SCAN": 0.52}, "phonon_energy_meV": {"HSE06": 27, "DD-r²SCAN": 26, "HISS": 25, "r²SCAN": 27}, "Huang_Rhys_factor": {"HSE06": 17.0, "DD-r²SCAN": 18.0, "HISS": 20.0, "r²SCAN": 15.0}}, {"charge": 2, "net_spin_μB": 1, "structure_in_HSE06": "One P lies between the sites, with 3 N at 1.69 to 1.75 Å, 1 Cd at 2.23 Å and 2 Ga at 2.58 Å. One Cd lies 0.95 Å from a 4-fold site of N, with 1 P at 2.23 Å, 3 N at 2.29 to 2.82 Å and 4 Ga at 2.39 to 2.77 Å. A 4-fold site of Ga is empty, 1.10 Å from the P and 1.43 Å from the Cd. Those two atoms are 2.23 Å apart. Of the host's other atoms, these have drawn apart: Ga–N from 1.95 to 2.77 Å.", "relaxation_is_a_rough_one_from_an_extended_curve_in": "r²SCAN", "relaxation_energy_eV": {"HSE06": 0.54, "DD-r²SCAN": 0.57, "HISS": 0.62, "r²SCAN": 0.49}, "phonon_energy_meV": {"HSE06": 27, "DD-r²SCAN": 27, "HISS": 26, "r²SCAN": 27}, "Huang_Rhys_factor": {"HSE06": 16.0, "DD-r²SCAN": 18.0, "HISS": 20.0, "r²SCAN": 14.0}}], "electron_capture": {"reaction": "Cd_Ga–P_N(+3) + e⁻ → Cd_Ga–P_N(+2)", "centre": "attractive", "energy_released_eV": {"HSE06": 0.89, "DD-r²SCAN": 1.16, "HISS": 1.37, "r²SCAN": 0.64}, "barrier_rests_on_an_extended_curve_in": "HSE06, DD-r²SCAN, HISS and r²SCAN", "barrier_on_the_curves_eV": {"HSE06": 0.06, "r²SCAN": 0.01}, "Marcus's_barrier_eV": {"HSE06": 0.05, "DD-r²SCAN": 0.15, "HISS": 0.22, "r²SCAN": 0.01}, "emitted_light_eV": {"HSE06": 0.35, "DD-r²SCAN": 0.59, "HISS": 0.74}, "its_width_at_0_K_eV": {"DD-r²SCAN": 0.36, "HISS": 0.37}, "absorbed_light_that_frees_the_carrier_eV": {"HSE06": 1.45, "DD-r²SCAN": 1.74, "HISS": 1.98, "r²SCAN": 1.15}, "doubts_on_the_cross_section": "With the coupling at Cd_Ga–P_N(+3) instead, HSE06 gives 2.4e-17 cm². An attractive centre often captures much faster through its hydrogen-like states.", "direct_multiphonon_cross_section_at_300_K_cm²": {"HSE06": 1.8e-15, "DD-r²SCAN": 2.1e-16, "HISS": 4.3e-17, "r²SCAN": 5.2e-15}, "its_range_among_the_hybrids_in_decades": 1.6, "in_HSE06": {"coupling_eV_per_u½Å": 0.0068, "coupling_taken_at": "Cd_Ga–P_N(+2)", "Sommerfeld_factor_at_300_K": 22.0, "coefficient_at_300_K_cm³_per_s": 4.7e-08, "cross_section_cm²": {"150 K": 2.4e-15, "450 K": 1.6e-15}, "its_activation_energy_near_300_K_eV": -0.01}}, "hole_capture": {"reaction": "Cd_Ga–P_N(+2) + h⁺ → Cd_Ga–P_N(+3)", "centre": "repulsive", "energy_released_eV": {"HSE06": 2.32, "DD-r²SCAN": 2.53, "HISS": 2.69, "r²SCAN": 1.73}, "Marcus's_barrier_eV": {"HSE06": 1.43, "DD-r²SCAN": 1.66, "HISS": 1.73, "r²SCAN": 0.75}, "emitted_light_eV": {"HSE06": 1.76, "DD-r²SCAN": 1.95, "HISS": 2.07, "r²SCAN": 1.21}, "its_width_at_0_K_eV": {"HSE06": 0.37, "DD-r²SCAN": 0.37, "HISS": 0.37, "r²SCAN": 0.36}, "absorbed_light_that_frees_the_carrier_eV": {"HSE06": 2.86, "DD-r²SCAN": 3.1, "HISS": 3.31}, "doubts_on_the_cross_section": "In HSE06 the capture releases over three times its relaxation energy, where one vibration gives far too little, and other routes usually take over. A point charge overstates the repulsion of so heavy or weakly screened a carrier.", "direct_multiphonon_cross_section_at_300_K_cm²": {"HSE06": "under 1e-24", "DD-r²SCAN": "under 1e-24", "HISS": "under 1e-24", "r²SCAN": "under 1e-24"}, "in_HSE06": {"coupling_eV_per_u½Å": 0.0014, "coupling_taken_at": "Cd_Ga–P_N(+3)", "Sommerfeld_factor_at_300_K": 7.2e-05}}, "agreement_between_methods": {"the_level_lies": {"in the gap's upper half": "HSE06, DD-r²SCAN, HISS and r²SCAN"}, "the_lower_barrier_on_the_curves_is": {"the electron's": "HSE06, DD-r²SCAN, HISS and r²SCAN"}, "the_electron's_capture_is": {"inverted": "HSE06, DD-r²SCAN, HISS and r²SCAN"}, "the_hole's_capture_is": {"inverted": "HSE06, DD-r²SCAN, HISS and r²SCAN"}, "range_of_λ_among_the_hybrids_as_percent_of_its_mean": 12}, "atoms_in_HSE06": {"orbital_that_takes_the_carrier": "By Löwdin's projections at x = 0.5 and one k-point, which can make like atoms differ, it has 20% on Ga3 (mostly p), 20% on Ga2 (mostly p), 8% on Cd1 (mostly p), 6% on N7 (mostly p) and 6% on N6 (mostly p), and 7% on the half of the atoms that is furthest from the defect.", "bonds_and_near_distances_that_change_most_Å_from_+3_to_+2": ["N4–Cd1 2.225 → 2.293", "Ga3–Cd1 2.448 → 2.391", "N7–Ga5 1.997 → 1.940", "Ga2–Cd1 2.448 → 2.394", "Ga4–N6 1.992 → 1.938", "Ga3–N5 1.961 → 2.000"], "columns": "atom | place at x = 0, in Å from the defect's middle | move to x = 1, in Å | moments at x = 0 and 1, in μB | Bader charges likewise", "nearest_atoms": ["P1 | -0.99 0.57 -0.68 | 0.00 0.00 0.02 | 0.00 0.02 | 2.25 2.21", "Cd1 | 0.59 -0.34 0.64 | 0.04 -0.02 -0.08 | 0.00 0.23 | 0.23 0.07", "N1 | -2.35 -0.41 -0.47 | -0.02 0.00 0.00 | 0.00 0.01 | -1.89 -1.88", "N2 | -0.82 2.23 -0.47 | -0.01 0.01 0.00 | 0.00 0.01 | -1.88 -1.88", "N3 | -0.67 0.39 -2.38 | 0.00 0.00 0.00 | 0.00 0.00 | -1.88 -1.87", "Ga1 | 1.07 -0.62 -2.28 | 0.02 -0.01 0.11 | 0.00 0.01 | 1.52 1.48", "N4 | -0.49 0.28 2.48 | 0.00 0.00 -0.03 | 0.00 0.00 | -1.63 -1.63", "Ga2 | 1.12 -2.72 0.41 | -0.08 0.01 -0.04 | 0.00 0.13 | 1.45 1.33", "Ga3 | 2.92 0.39 0.42 | -0.04 0.07 -0.03 | 0.00 0.13 | 1.45 1.33", "N5 | 2.64 0.35 2.36 | 0.02 0.01 0.01 | 0.00 0.04 | -1.64 -1.65", "N6 | -0.58 -3.29 -0.30 | -0.06 -0.10 -0.01 | 0.00 0.06 | -1.65 -1.67", "N7 | 2.58 2.15 -0.29 | 0.06 0.11 -0.01 | 0.00 0.07 | -1.65 -1.67", "Ga4 | -0.61 -5.18 0.34 | -0.02 -0.04 0.00 | 0.00 0.01 | 1.69 1.69", "Ga5 | 4.20 3.12 0.35 | 0.03 0.04 0.00 | 0.00 0.01 | 1.69 1.69"]}, "curves_in_HSE06": {"columns": "x | Q in u½Å | the cell's energy in eV above its own minimum, of Cd_Ga–P_N(+3) | of Cd_Ga–P_N(+2). Brackets mark a point that the curve leaves out, as one charge's electrons are changing their state there or before it, and a dash one that wasn't obtained.", "points": ["-2.59 | -5.68 | 2.590 | –", "-1.88 | -4.13 | 1.393 | –", "-1.22 | -2.68 | 0.595 | –", "-0.58 | -1.28 | 0.138 | (0.843)", "0.00 | 0.00 | 0.000 | 0.399", "0.25 | 0.55 | 0.026 | 0.231", "0.50 | 1.10 | 0.103 | 0.105", "0.75 | 1.65 | 0.232 | 0.027", "1.00 | 2.20 | 0.415 | 0.000", "1.58 | 3.46 | 1.039 | 0.147", "2.15 | 4.73 | 1.966 | 0.611", "2.73 | 6.00 | 3.199 | 1.412", "3.32 | 7.29 | 4.804 | 2.616"]}, "host_crystal": {"primitive_cell_Å": ["3.1839 0.0000 0.0000", "-1.5920 2.7574 0.0000", "0.0000 0.0000 5.1846"], "supercell_matrix": [[3, -1, 1], [-2, -3, 2], [1, -2, -2]], "nearest_image_Å": 12.6, "means_over_directions_in_r²SCAN": {"optical_permittivity": 5.43, "static_permittivity": 9.95, "mean_longitudinal_optical_phonon_meV": 91}, "masses_of_one_band_and_valley_in_HSE06": {"electron": {"density_of_states": 0.2, "harmonic_mean": 0.2}, "hole": {"density_of_states": 1.4, "harmonic_mean": 0.51}}}, "notes_on_the_results": {"notes_with_values_in_HSE06_unless_they_name_another_method": ["In Cd_Ga–P_N(+3), P has left its site.", "In Cd_Ga–P_N(+3), Cd has left its site.", "Cd_Ga–P_N(+3) is never the lowest charge (a negative U), by at least 0.25 eV: +4 and 0 are equal at 0.53 eV from the valence band's edge.", "The search for starts, in HSE06 or r²SCAN, met a state well under its own lowest Cd_Ga–P_N(+3), at this charge or another, in which the host had rearranged further or another defect had formed. That state wasn't taken as a start.", "This Cd_Ga–P_N(+2) lies 1.39 eV above the lowest that was found at that charge, and so is metastable. The level between the two charges' lowest states is at 0.94 eV from the valence band's edge.", "In Cd_Ga–P_N(+2), P has left its site.", "Cd_Ga–P_N(+2) is never the lowest charge (a negative U), by at least 0.65 eV: +4 and 0 are equal at 0.53 eV from the valence band's edge.", "The search for starts, in HSE06 or r²SCAN, met a state well under its own lowest Cd_Ga–P_N(+2), at this charge or another, in which the host had rearranged further or another defect had formed. That state wasn't taken as a start."]}, "run_times": ["HSE06 relaxation and search for lower electronic states in our DFT code, 4 runs (156 atoms): 26 to 31 s each on one H100.", "HSE06 in our DFT code: both charges' relaxations, the points of both curves, and the searches for lower electronic states (156 atoms): 162 s on one H100.", "HSE06 relaxation of the perfect supercell, and band edges in the primitive cell, in our DFT code (156 atoms): 19 s on one H200.", "HSE06 electron–phonon couplings with the band edges in our DFT code (156 atoms): 120 s on one H100.", "DD-r²SCAN in our DFT code: both charges' relaxations, the points of both curves, and the searches for lower electronic states (156 atoms): 220 s on one H100.", "DD-r²SCAN relaxation of the perfect supercell, and band edges in the primitive cell, in our DFT code (156 atoms): 17 s on one H200.", "HISS in our DFT code: both charges' relaxations, the points of both curves, and the searches for lower electronic states (156 atoms): 208 s on one H100.", "HISS relaxation of the perfect supercell, and band edges in the primitive cell, in our DFT code (156 atoms): 28 s on one H200.", "r²SCAN in our DFT code: both charges' relaxations, the points of both curves, and the searches for lower electronic states (156 atoms): 883 s on 32 vCPUs (AMD EPYC 9755).", "r²SCAN relaxation of the perfect supercell, and band edges in the primitive cell, in our DFT code (156 atoms): 12 s on one H200."]}